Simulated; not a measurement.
{"formula": "NaBaVO4", "space_group": "Cmcm", "property": "refractive index and optical absorption", "method": {"name": "r²SCAN by independent particles, moved to HSE06's gap, without excitons, local fields, phonons or spin–orbit coupling", "program": "dft", "known_error": "In our tests on 54 crystals with direct gaps over 1.2 eV, it missed the refractive index measured below the gap by 3% on average, while Abbe numbers were about a quarter too high, and absorption near the edge was often only half the measured."}, "notes": ["The onsets share the error of HSE06's gap. In our tests on 35 oxides of early transition metals to which it gave over 4 eV, HSE06's gap was always wider than the measured one, mostly an edge of absorption, by 1.0 eV on average.", "The remaining notes are on the crystal's structure and ground state.", "In a chromate or an alkali metal's vanadate, the gap in r²SCAN can be too wide, as four were by 15 to 23% in our tests."], "values": {"refractive_index_at_long_wavelengths": 1.81, "electronic_permittivity": 3.28, "refractive_index_at_589_nm": 1.85, "refractive_index_at_589_nm_by_polarisation": {"along a": 1.83, "along b": 1.85, "along c": 1.87}, "birefringence_at_long_wavelengths": 0.038, "birefringence_at_589_nm": 0.039, "abbe_number": 30, "onset_of_direct_absorption_at_1_per_μm_eV": 5.3, "onset_above_band_gap_eV": 0.31, "onset_of_direct_absorption_at_10_per_μm_eV": 5.38, "direct_absorption_at_589_nm_per_μm": 0, "efficiency_of_an_ideal_solar_cell_0.5_μm_thick_by_direct_absorption_percent": 0.0}, "structure": {"cell": {"a": 6.365, "b": 9.853, "c": 7.632}, "sites": [["Na", "4c", 0, 0.3327, 0.25], ["Ba", "4a", 0, 0, 0], ["V", "4c", 0, 0.6377, 0.25], ["O", "8f", 0, 0.2666, 0.5648], ["O", "8g", 0.2174, 0.5318, 0.25]], "relaxed_in": "r²SCAN", "starting_structure": "a calculated one from the Open Quantum Materials Database"}, "ground_state": {"method": "r²SCAN", "program": "dft", "energy_above_hull_meV_per_atom": 80, "magnetic_order": "none"}, "notes_on_the_results": {"notes": ["Every transition is moved up by 1.18 eV, which makes the least direct gap 4.98 eV, as in HSE06. That is also its band gap.", "The transition across r²SCAN's least direct gap, at Γ, is forbidden or nearly so: its Kane energy 2|p|²/m is under 0.01 eV. The first transition at that point whose mean Kane energy is 1 eV or more lies 0.36 eV higher.", "Direct absorption that is under 1 per μm, but can still matter in a thick piece, begins at the least direct gap of 4.98 eV.", "The polarisations' onsets lie close together: their spread, from where one reaches 1 per μm to where all do, is 0.02 eV.", "Up to 12 eV, the mean ε₂, smoothed by 0.1 eV, has peaks of 4.5 at 5.9 eV, 3.3 at 6.8 eV and 5.5 at 8.5 eV."]}, "run_times": {"this_property": ["HSE06 single point with band energies (14 atoms, 24 k-points, bands at 2 k-points): 14 s on 16 vCPUs (Intel Xeon).", "r²SCAN single point with independent-particle optics (14 atoms, 72 k-points, 36-point k-mesh for the optics, 125 bands, k·p interpolation between the k-points): 76 s on 4 vCPUs (Intel Xeon).", "r²SCAN single point with independent-particle optics (14 atoms, 72 k-points, 1 k-point for the optics, 47 empty bands): 23 s on 4 vCPUs (Intel Xeon).", "Together these used 10 vCPU-minutes."]}}